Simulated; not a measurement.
{"formula": "Li2AgMnCl6", "space_group": "P1", "property": "plasma frequency and Fermi velocity", "method": {"name": "r²SCAN+U (U = 1.7 eV on Mn)", "program": "The DFT code and BoltzTraP2 26.3.1", "known_error": "In our tests on 28 metals, its plasma frequencies missed the measured ones by 13% in the median and were mostly too high, most of all in the magnets Fe and FeSn, at 1.7 and 2.6 times the measured."}, "notes": ["BoltzTraP2 interpolated the bands from 1366 irreducible k-points. The sums over the Fermi surface are at 300 K, without spin–orbit coupling. The plasma frequency is Drude's, unscreened. All electrons are taken to have one mean free path λ, which isn't calculated. Correlations that make electrons heavier are left out.", "These figures depend on the U, and this method can leave a real Mott insulator metallic.", "These are the figures of the magnetic order that is given, and can change much with that order.", "The remaining notes are on the crystal's structure and ground state.", "r²SCAN+U can choose the wrong magnetic order, or give one to a crystal that really has none."], "caution": "Some of these results are doubtful; see the notes after them.", "values": {"plasma_frequency_eV": 0.96, "rms_fermi_velocity_1e5_m_per_s": 2.28, "resistivity_times_mean_free_path_1e-16_ohm_m2": 126, "lowest_plasma_frequency_eV": 0.77, "highest_plasma_frequency_eV": 1.1, "resistivity_times_mean_free_path_along_best_axis_1e-16_ohm_m2": 98.6, "resistivity_times_mean_free_path_along_worst_axis_1e-16_ohm_m2": 201, "spin_polarisation_of_current_percent": 100}, "structure": {"cell": {"a": 6.356, "b": 6.502, "c": 6.849, "alpha": 64.18, "beta": 63.04, "gamma": 58.81}, "sites": [["Li", "1a", 0, 0, 0], ["Li", "1a", 0.4852, 0.4837, 0.5214], ["Ag", "1a", 0.1909, 0.1944, 0.4311], ["Mn", "1a", 0.6885, 0.6882, 0.9427], ["Cl", "1a", 0.0768, 0.7642, 0.7296], ["Cl", "1a", 0.298, 0.6197, 0.1956], ["Cl", "1a", 0.4249, 0.0804, 0.7082], ["Cl", "1a", 0.6004, 0.9194, 0.201], ["Cl", "1a", 0.7812, 0.4212, 0.713], ["Cl", "1a", 0.9076, 0.2923, 0.2087]], "relaxed_in": "r²SCAN+U (U = 1.7 eV on Mn)", "starting_structure": "a calculated one from the Alexandria database"}, "ground_state": {"method": "r²SCAN+U", "program": "dft", "energy_above_hull_meV_per_atom": 22, "magnetic_order": "ferrimagnetic"}, "notes_on_the_results": {"notes": ["The plasma frequency is 1.10 eV at 13° from c, 0.99 at 10° from [1−10] and 0.77 at 14° from [11−1], with a root mean square of 0.96.", "The resistivity times λ is 98.6 × 10⁻¹⁶ Ω m² at 19° from c, 116 at 17° from [1−10] and 201 at 14° from [11−1], with a harmonic mean of 126.", "The mean plasma frequency is 0.96 eV for the majority spin and 0.00 eV for the minority spin, which add in squares. In these sums the two spins have 0.14 and 0.00 states per eV and atom. With one relaxation time, the current's spin polarisation is 100%, in favour of the majority spin.", "In this method it has few carriers, whose number rests on a slight overlap of the bands, so these figures are only rough.", "The remaining notes are on the crystal's structure and ground state.", "The crystal comes out as a metal with its U, which suits insulators: a U favours moments, and an order of charges or orbitals that would open a gap can be missed."]}, "run_times": {"this_property": ["r²SCAN+U single point with band energies, 6 runs (10 atoms, 480 k-points, spin-polarised): from 52 s (bands at 197 k-points) to 2.5 min (bands at 683 k-points) on 16 vCPUs (Intel Xeon), summing to 11 min.", "BoltzTraP2, band interpolation and Boltzmann transport, 3 runs (10 atoms): from 3 s (3 bands, 197 irreducible k-points) to 11 s (4 bands, 1,366 irreducible k-points) on 4 vCPUs (AMD EPYC), summing to 18 s.", "Together these used 2.9 vCPU-hours."]}}